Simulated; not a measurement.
{"formula": "SrMgIrGe2", "space_group": "I-4m2", "property": "optical response and colour of a metal", "method": {"name": "r²SCAN", "program": "dft", "known_error": "In our tests on 21 metals, its reflectance near 633 nm missed the measured one by 4 percentage points in the median, but by 19 to 28 in copper, TiN and AuAl₂, and in an earlier test by 38 in VN."}, "notes": ["The spectrum is that of independent particles, without local fields or spin–orbit coupling. The free electrons' damping isn't calculated, but taken as 0.1 eV. The transitions between bands are smeared by 0.1 eV, and their lifetimes, which would smooth peaks and dips, are left out.", "A reflectance is a flat surface's at normal incidence, and the colour is that of its mirror reflection in daylight. They and ε are means over polarisations. The film is free-standing and has that mean ε, and the sunlight is AM1.5G. The sphere is far smaller than the wavelength, and a value for a range is a mean over photon energy. The dip is the lowest clear local minimum from 390 to 750 nm, and its place is only rough.", "The lowest plasmon is taken as the first energy at which ε₁ rises through zero with an ε₂ under 2, or under 5 if that zero is sharp. The strongest peak of energy loss can lie far higher. Over 8 eV ε₁ often grazes zero, so the plasmon can be many eV wide, and another zero could have counted. Its energy hasn't been tested against measurement."], "values": {"unscreened_plasma_energy_of_free_electrons_eV": 3.94, "least_unscreened_plasma_energy_over_polarisations_eV": 3.79, "polarisation_of_plasmon_and_onset": "none, as they are those of the mean ε", "lowest_plasmon_eV": 14.72, "interband_onset_eV": null, "reflectance_percent": {"450 nm": 45, "550 nm": 43, "633 nm": 39, "650 nm": 37}, "permittivity_at_633_nm": {"ε1": 5.3, "ε2": 11}, "dip_in_reflectance": {"wavelength_nm": 670, "reflectance_percent": 36}, "interband_ε2": {"0.5 eV": 50, "0.75 eV": 37, "1 eV": 22, "1.25 eV": 13, "1.5 eV": 11, "2 eV": 12, "3 eV": 11, "5 eV": 8.4}, "colour_CIELAB": {"L*": 71, "a*": -3, "b*": -3, "C*": 4}, "sunlight_absorbed_by_an_opaque_piece_percent": 48, "daylight_through_a_10_nm_film_percent": 32, "width_of_hyperbolic_range_eV": 0.0, "absorption_of_a_small_sphere_in_water_um2_per_um3": {"400 to 700 nm": 19, "700 to 1350 nm": 10}, "mean_interband_ε2_from_800_to_2500_nm": 25}, "structure": {"cell": {"a": 4.23, "c": 11.281}, "sites": [["Sr", "2a", 0, 0, 0], ["Mg", "2c", 0, 0.5, 0.25], ["Ir", "2d", 0, 0.5, 0.75], ["Ge", "4e", 0, 0, 0.3804]], "relaxed_in": "r²SCAN", "starting_structure": "a calculated one from the Open Quantum Materials Database"}, "ground_state": {"method": "r²SCAN", "program": "dft", "energy_above_hull_meV_per_atom": 103, "magnetic_order": "none"}, "notes_on_the_results": {"notes": ["The free electrons' plasma energy is 3.94 eV (4.0 across c and 3.8 along c). The mean ε₁ first rises through zero at 1.68 eV, but with an ε₂ of 8.8 that is too damped to count as a plasmon. The lowest zero that is sharp, or has little loss, is the plasmon at 14.72 eV.", "Up to 8 eV, the mean ε₂ of the transitions between bands has local peaks of 15 at 2.5 eV and 8.5 at 4.9 eV. It is already over 1 at 0.3 eV, the lowest energy that is looked at, so no onset is given. A clear window, in which it stays under 1 just above the plasmon, is looked for only where the plasmon lies under 5 eV.", "At 633 nm, depending on the polarisation, it reflects 37% across c and 42% along c, a contrast of 5 points.", "Between 0.5 and 5 eV, a small sphere of it in water absorbs with its most prominent peak at 3.67 eV, where its cross-section for each volume is 45 μm² per μm³ and ε is −1.1 + 7.1i for the polarisation that absorbs most. The sphere's plasmon needs ε₁ near −3.5 and a small ε₂.", "From 2.97 eV to 3.75 eV, ε₁ is negative for one polarisation and positive for another, and that is the widest of several such stretches. But to count as hyperbolic it has to be larger in size than ε₂ in both, and no such range is 0.05 eV wide. Within that stretch it comes nearest at 3.68 eV, where ε is 0.89 + 6.0i across c and −0.97 + 7.0i along c."]}, "run_times": {"this_property": ["r²SCAN single point with independent-particle optics (5 atoms, 576 k-points, 74 bands, k·p interpolation between the k-points): 24 s on 4 vCPUs (AMD EPYC)."]}}